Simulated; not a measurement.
{"formula": "Sr(AsF6)F", "space_group": "P-1", "property": "Seebeck coefficient against doping and temperature", "of": {"carriers": "electrons"}, "method": {"name": "Boltzmann equation at a constant relaxation time, on r²SCAN's bands with spin–orbit coupling", "program": "The DFT code and BoltzTraP2 26.3.1", "known_error": "In our only tests with gaps over 1 eV in r²SCAN, on three oxides and TiCoSb, whose gaps reach 2.2 eV, it fell short of all 14 measured coefficients, typically by a third."}, "notes": ["BoltzTraP2 interpolated the bands from 220 k-points that symmetry leaves distinct, and misses further points near the edges by about 1 meV.", "Each mass is that of one parabolic band with as many electrons and the same conductivity or Seebeck coefficient.", "The values without an axis are for grains of all orientations side by side. In so low a symmetry the axes are the conductivity's principal ones, which are found anew at each doping and temperature.", "While one sign of carrier conducts, the coefficient depends on how the relaxation time changes with energy, and not on its length. The second set of values has scattering in proportion to the density of states, which in doped crystals missed measurements by more, nearly always falling short, and sometimes had the wrong sign.", "The highest power factor is sought among the dopings of 10¹⁷ to 10²¹ per cm³ that give the coefficient the carriers' own sign, and leave the Fermi level within 0.5 eV of the gap.", "Doping only moves the Fermi level in the static crystal's bands, which is crude at 10²¹ per cm³. Phonon drag and polarons are left out, and whether the crystal can be so doped or so heated isn't calculated.", "The remaining notes are on the crystal's structure and ground state.", "The gap of a halide in r²SCAN is typically 25 to 35% too narrow, by our tests."], "caution": "The crystal's structure or ground state is in some doubt; see the notes after the results.", "structure": {"cell": {"a": 4.654, "b": 7.202, "c": 7.759, "alpha": 104.43, "beta": 84.95, "gamma": 98.4}, "sites": [["Sr", "2i", 0.2399, 0.3203, 0.337], ["As", "2i", 0.3333, 0.1844, 0.8161], ["F", "2i", 0.1051, -0.0289, 0.8239], ["F", "2i", 0.1914, 0.1811, 0.6139], ["F", "2i", 0.0735, 0.3196, 0.9322], ["F", "2i", 0.2549, 0.6012, 0.5863], ["F", "2i", 0.433, 0.6076, 0.2], ["F", "2i", 0.5272, 0.8094, 0.9808], ["F", "2i", 0.4057, -0.0434, 0.2968]], "relaxed_in": "r²SCAN", "starting_structure": "a guess, made by putting other elements into another crystal's structure, and relaxing or resizing it with learned potentials"}, "values": {"net_doping_per_cm3": [1e+18, 1e+19, 1e+20, 1e+21], "seebeck_coefficient_microvolt_per_K": {"300 K": [-493, -297, -124, -33], "600 K": [-584, -387, -198, -59], "900 K": [-638, -440, -246, -81]}, "seebeck_coefficient_with_scattering_by_density_of_states_microvolt_per_K": {"300 K": [-438, -246, -84, -7], "600 K": [-528, -331, -146, -13], "900 K": [-578, -381, -188, -26]}, "seebeck_coefficient_by_axis_microvolt_per_K": {"best conducting": {"300 K": [-493, -298, -124, -33], "600 K": [-585, -388, -199, -58], "900 K": [-637, -440, -246, -80]}, "second": {"300 K": [-493, -298, -124, -34], "600 K": [-585, -388, -199, -60], "900 K": [-639, -441, -248, -82]}, "third": {"300 K": [-492, -296, -123, -31], "600 K": [-583, -385, -197, -59], "900 K": [-636, -438, -245, -82]}}, "conductivity_over_relaxation_time_1e18_per_ohm_m_s": {"300 K": [0.027, 0.27, 2.6, 19], "600 K": [0.025, 0.25, 2.4, 18], "900 K": [0.022, 0.22, 2.1, 16]}, "conductivity_over_relaxation_time_by_axis_1e18_per_ohm_m_s": {"best conducting": {"300 K": [0.031, 0.31, 3.0, 22], "600 K": [0.028, 0.28, 2.7, 21], "900 K": [0.025, 0.25, 2.5, 18]}, "second": {"300 K": [0.028, 0.28, 2.7, 20], "600 K": [0.026, 0.26, 2.5, 19], "900 K": [0.023, 0.23, 2.3, 17]}, "third": {"300 K": [0.023, 0.22, 2.1, 15], "600 K": [0.02, 0.2, 2.0, 14], "900 K": [0.018, 0.18, 1.7, 13]}}, "fermi_level_above_the_conduction_band_bottom_eV": {"300 K": [-0.08, -0.02, 0.07, 0.3], "600 K": [-0.22, -0.1, 0.04, 0.29], "900 K": [-0.39, -0.21, -0.02, 0.27]}, "conductivity_mass_in_electron_masses": {"300 K": [1.0, 1.0, 1.1, 1.5], "600 K": [1.1, 1.1, 1.2, 1.6], "900 K": [1.3, 1.3, 1.3, 1.8]}, "seebeck_mass_in_electron_masses": {"300 K": [0.99, 1.0, 1.0, 1.1], "600 K": [1.0, 1.0, 1.0, 1.0], "900 K": [1.0, 1.0, 1.0, 0.94]}, "highest_power_factor_over_relaxation_time_1e10_W_per_m_K2_s": {"300 K": 4.0, "600 K": 10, "900 K": 16}, "doping_at_that_power_factor_per_cm3": {"300 K": 8e+19, "600 K": 2e+20, "900 K": 3e+20}, "seebeck_coefficient_at_that_power_factor_microvolt_per_K": {"300 K": -138, "600 K": -146, "900 K": -161}, "gap_of_these_bands_eV": 5.5}, "ground_state": {"method": "r²SCAN", "program": "dft", "energy_above_hull_meV_per_atom": 0, "magnetic_order": "none"}, "notes_on_the_results": {"notes": ["The bands have a gap of 5.50 eV, against a gap of 5.50 eV without spin–orbit coupling.", "Within 0.3 eV of their bottom, the conduction bands have minima at Γ (one valley).", "The remaining notes are on the crystal's structure and ground state.", "The crystal's relaxation moved far from the starting structure."]}, "run_times": {"this_property": ["r²SCAN+SOC single point with band energies, 2 runs (18 atoms, 45 k-points): 32 s (bands at 82 k-points) and 52 s (bands at 174 k-points) on 16 vCPUs (AMD EPYC).", "BoltzTraP2, band interpolation and Boltzmann transport (18 atoms, 10 bands, 220 irreducible k-points): 4 s on 4 vCPUs (AMD EPYC).", "BoltzTraP2, band interpolation and search for valleys (18 atoms, 10 bands, 220 irreducible k-points): 2 s on 4 vCPUs (AMD EPYC).", "Together these used 23 vCPU-minutes."]}}